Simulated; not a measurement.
{"formula": "C16H17N3O4", "space_group": "P-1", "property": "point defect", "of": {"defect": "C vacancy", "site": ["C", "2i", 0.4533, 0.7391, 0.2387]}, "method": {"name": "HSE06 supercell at one k-point, with the atoms held where r²SCAN+rVV10 left them after a search in PBEsol, and corrected for its size", "program": "VASP 6.6.1, with our DFT code for the band gap and the permittivities, and pydefect 0.10.1 for the correction"}, "notes": ["VASP then ran HSE06 on one of the defect's structures and on the perfect cell, with the atoms held. Those are the states that were stable in r²SCAN or might become so, and the hybrid hasn't tested any other charge. The valence-band top is the perfect cell's highest level, moved by r²SCAN's step from its k-point to the true top, and the gap of 2.6 eV is HSE06's by our DFT code.", "Only the nearest neighbours are listed, so longer bonds may be left out."], "caution": "Some of these results are doubtful; see the notes after them.", "structure": {"cell": {"a": 6.433, "b": 10.534, "c": 11.297, "alpha": 75.4, "beta": 85.52, "gamma": 75.97}, "sites": [["C", "2i", 0.0132, 0.2473, 0.4899], ["C", "2i", 0.0337, 0.4007, 0.1616], ["C", "2i", 0.0885, 0.3145, 0.5696], ["C", "2i", 0.0944, 0.0823, 0.3674], ["C", "2i", 0.0974, 0.746, 0.9798], ["C", "2i", 0.1161, 0.2192, 0.0563], ["C", "2i", 0.1223, 0.8887, 0.6577], ["C", "2i", 0.1196, 0.4701, 0.2389], ["C", "2i", 0.1609, 0.1511, 0.4412], ["C", "2i", 0.1796, 0.5669, 0.874], ["C", "2i", 0.1792, 0.2948, 0.1254], ["C", "2i", 0.2042, 0.7223, 0.5407], ["C", "2i", 0.2434, 0.6402, 0.9453], ["C", "2i", 0.2708, 0.0999, 0.0268], ["C", "2i", 0.2718, 0.7893, 0.6151], ["C", "2i", 0.4533, 0.7391, 0.2387], ["H", "2i", 0.1481, 0.8037, 0.0347], ["H", "2i", 0.1904, 0.4396, 0.7034], ["H", "2i", 0.2068, 0.0062, 0.3312], ["H", "2i", 0.2611, 0.3009, 0.5771], ["H", "2i", 0.2489, 0.0908, 0.9347], ["H", "2i", 0.246, 0.0073, 0.0907], ["H", "2i", 0.2968, 0.4858, 0.8474], ["H", "2i", 0.329, 0.1282, 0.4634], ["H", "2i", 0.3172, 0.6453, 0.5057], ["H", "2i", 0.3432, 0.2694, 0.1556], ["H", "2i", 0.2863, 0.7812, 0.2609], ["H", "2i", 0.4087, 0.6144, 0.9734], ["H", "2i", 0.4356, 0.1047, 0.0366], ["H", "2i", 0.4368, 0.7637, 0.643], ["H", "2i", 0.4653, 0.7331, 0.1428], ["H", "2i", 0.4484, 0.1933, 0.7508], ["H", "2i", 0.4363, 0.5525, 0.3098], ["O", "2i", 0.0635, 0.0492, 0.7701], ["O", "2i", 0.3143, 0.4524, 0.2514], ["O", "2i", 0.3919, 0.9519, 0.7352], ["O", "2i", 0.469, 0.3896, 0.6815], ["N", "2i", 0.0266, 0.4481, 0.7019], ["N", "2i", 0.0491, 0.6122, 0.3716], ["N", "2i", 0.197, 0.9674, 0.7265]], "relaxed_in": "r²SCAN+rVV10", "starting_structure": "a measured one from the Crystallography Open Database"}, "values": {"host_band_gap_eV": 2.6, "stable_charges": [0], "transition_levels": []}, "ground_state": {"method": "r²SCAN+rVV10", "program": "our DFT code", "energy_above_hull_meV_per_atom": 289, "magnetic_order": "none"}, "notes_on_the_results": {"notes": ["Charges from +2 to −2 were calculated, in a supercell of 160 atoms whose images lie 10.9 Å apart. There, at one mean-value k-point, away from Γ, VASP relaxed 15 defect structures with PBEsol, and then, with r²SCAN+rVV10, the best at each charge that the defect held. A relaxation stops, often at its first step in the second functional, once it is predicted to gain under 4 meV more in the first or 8 meV in the second, and that gain is counted. One that runs out of steps may have up to 50 meV left. The size correction (after Kumagai and Oba) uses a static permittivity of 2.8 to 5.5 by axis. Of three sites it is on the one that is lowest at a charge of 0, by 1.94 and 2.27 eV in PBEsol. Its other charges were started only there, and on another site its levels may differ. Of the 16 sites that C has, only three were calculated.", "The defect is neutral at every Fermi level, with no level found in the gap. No positive state was found to be stable in the gap. No negative state was found to be stable in the gap.", "Counting from the valence-band top, the study from r²SCAN+rVV10's energies, in the same gap, has no level in the gap.", "At a charge of 0, one H atom nearby moves 1.6 Å, into the empty site, and then has 1 H at 0.76 Å, while 2 other H atoms move 1.0 to 1.4 Å, and 4 atoms have between them formed 1 H–H bond of 0.76 Å and 1 H–O bond of 0.97 Å.", "HSE06 often makes so wide a gap too narrow, by a few tenths of an eV or, in the widest, by over 2 eV, so levels may lie further from one edge or both than is given, and one just inside the true gap may be missed.", "The remaining notes are on the crystal's structure and ground state.", "Its volume ends 9% smaller than in the measured structure from which it began. The calculation leaves out thermal and zero-point expansion.", "In our tests on crystals of molecules, so narrow a gap in r²SCAN+rVV10 was typically 25 to 40% narrower than HSE06's, which may itself be too narrow."], "on_the_method": {"known_error": "This sort of defect wasn't checked systematically, but donors' levels deeper than 0.1 eV were 0.3 eV from measured ones on average, and anion vacancies' 0.5 eV."}}, "run_times": {"this_property": ["Our DFT code, r²SCAN single point, 2 runs (80 atoms): 12 s (16 k-points) and 54 s (72 k-points) on 16 vCPUs (Intel Xeon).", "Our DFT code, r²SCAN single point with band energies, 4 runs (80 atoms): from 9 s (16 k-points, bands at 15 k-points) to 22 s (16 k-points, bands at 89 k-points) on 16 vCPUs (AMD EPYC), summing to 61 s.", "Our DFT code, HSE06 single point with band energies (80 atoms, 12 k-points, bands at 2 k-points): 3.6 min on 32 vCPUs (Intel Xeon).", "Our DFT code, r²SCAN DFPT Γ-point phonons, permittivity and Born charges with their ground state (80 atoms, 24 k-points, further k-points of its own for the field's response): 4.1 min on 16 vCPUs (AMD EPYC).", "pydefect, finite-size charge corrections, 10 runs: 2 to 4 s each on 4 vCPUs, summing to 27 s.", "Its runs, timed or not, include those on the perfect crystal, and the semilocal search for the defect's structures."]}}